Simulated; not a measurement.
{"formula": "TmIr", "space_group": "Pm-3m", "property": "magnetic moments under pressure", "method": {"name": "r²SCAN, from cells of slightly less and more volume with the shape and atoms relaxed, at 0 K", "program": "our DFT code", "known_error": "In our tests of r²SCAN on three strongly magnetic metals, the net moment's fall with pressure was within 12% of the measured one in two of them, but three times too small in YFe₂, and in 29 crystals whose d ln m/d ln V was 1 or more, another meta-GGA found no magnetic order in half, and typically differed by a factor of two in the rest; none of those tests used our PAW files with 4f in the core."}, "notes": ["The values leave out spin–orbit coupling.", "The remaining notes are on the crystal's structure and ground state.", "Tm is calculated as trivalent, with its 4f electrons held in the core, so their moment and levels are left out. Its PAW file is pslibrary's, regenerated with an added f projector that was set by agreement with VASP.", "The ground state's values with spin–orbit coupling are our DFT code's without it, plus the changes that VASP finds in r²SCAN, since our DFT code can't add it with our PAW files that hold 4f electrons in the core."], "values": {"log_moment_slope_with_log_volume": null, "hydrostatic_bulk_modulus_GPa": 154}, "structure": {"cell": {"a": 3.353}, "sites": [["Tm", "1a", 0, 0, 0], ["Ir", "1b", 0.5, 0.5, 0.5]], "relaxed_in": "r²SCAN", "starting_structure": "a measured one from the Crystallography Open Database"}, "ground_state": {"method": "r²SCAN", "program": "our DFT code", "energy_above_hull_meV_per_atom": 0, "magnetic_order_without_4f_moments": "ferromagnetic", "kind_of_order_is_decided_in_this_method": false}, "notes_on_the_results": {"notes": ["With 2% less and more volume (steps of 0.02 in ln V), and the shape and atoms relaxed, in the same magnetic order, the pressure changes by +3.22 and −2.95 GPa, which is a bulk modulus of 154 GPa.", "The remaining notes are on the crystal's structure and ground state.", "The magnetic order is undecided, since no order with opposed spins was tried. DFT often gives a metal weak moments, outside its 4f shells, that the real one lacks, so this one's may not be real."]}, "run_times": {"this_property": ["Our DFT code, r²SCAN relaxation in a fixed cell, 3 runs (2 atoms, 5,488 k-points, spin-polarised, 1 step): 14 to 18 s each on 4 vCPUs (AMD EPYC), summing to 46 s."]}}